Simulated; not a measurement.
{"formula": "Ga2TeS2", "space_group": "I4_1md", "property": "a calculation that gave no result", "of": {"calculation": "a switching path"}, "method": {"name": "a switching path, for the crystal as relaxed in r²SCAN+rVV10", "program": "The DFT code for the ground state"}, "notes": ["The remaining notes are on the crystal's structure and ground state.", "The gap in r²SCAN+rVV10 is typically 20 to 30% too narrow, by our tests.", "With spin–orbit coupling a gap in r²SCAN+rVV10 is usually too narrow, so it needn't be nearer the real one than the gap without."], "structure": {"cell": {"a": 7.079, "c": 10.117}, "sites": [["Ga", "8b", 0, 0.2222, 0], ["Te", "4a", 0, 0, 0.5883], ["S", "8b", 0, 0.2579, 0.2248]], "relaxed_in": "r²SCAN+rVV10", "starting_structure": "a calculated one from the Materials Project"}, "ground_state": {"method": "r²SCAN+rVV10", "program": "dft", "energy_above_hull_meV_per_atom": 0, "magnetic_order": "none"}, "notes_on_the_results": {"notes": ["The polarisation would be the change from a reference, a non-polar structure halfway to the reversed crystal, and each one that DFT was given couldn't be relaxed, or changed too far as it relaxed. The search found only far references, which take a large shear, or a shift of over 1.2 Å for some atom or 0.56 Å as a root mean square. A real crystal may well not switch by so long a route. Of three far references that were found, DFT was given only the one that a learned potential, PET-OMat, chose after relaxing each itself. No value here is the potential's."]}, "run_times": {"this_calculation": ["The learned potential PET-OMat, screening of polarisation-switching paths (10 atoms, 3 paths): 16 s on 4 vCPUs (Intel Xeon).", "r²SCAN+rVV10 relaxation, 2 runs (10 atoms): 14 s (200 k-points, 8 steps) and 24 s (4×4×4 k-mesh, 26 steps) on 16 vCPUs (AMD EPYC).", "r²SCAN+rVV10 single point (10 atoms, 432 k-points): 16 s on 4 vCPUs (AMD EPYC).", "Together these used 12 vCPU-minutes."]}}